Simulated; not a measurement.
{"fragment": "SiClN(CH3)2", "formula": "SiC2H6NCl", "face": "Ti₅Si₃(0001)", "about": "Part of a network of reactions for the thermal atomic layer deposition of Ti5Si3 on itself. The slab was cut from the crystal at rev-vdW-DF2's lattice (a = 7.444, c = 5.105 Å), and is 7.7 Å thick, with its lowest 53% of atoms held and Si and Ti outermost. In rev-vdW-DF2 it had the lowest surface energy of 13 endings of 3 low-index faces that aren't polar, each in its smallest cell, at chemical potentials midway between those of the film's equilibria with its two neighbouring solids. It's a magnet in rev-vdW-DF2, with up to 0.3 μB on an atom, and the learned potentials that proposed its structures take no spin. In rev-vdW-DF2's tests of this slab with Cl, CO and an adatom, a finer k-mesh than the energies' moved an energy of adsorption by up to 0.005 eV (0.2%), and more held layers by 0.08 eV (3.8%), where the percentages are of those energies' mean size. The moments lie in the slab's held underside, and the calculated crystal has none. They vary by a few μB a cell with the method and the k-mesh, at little cost in energy. r²SCAN+rVV10 would make the clean slab a stronger magnet, and 10 meV an atom lower than without spin, but that state isn't used.", "method": "Plane-wave PAW DFT. rev-vdW-DF2 made the structures and vibrations, from starts that learned potentials proposed, and r²SCAN+rVV10, optB88-vdW and RPBE are single points on those structures. optB88-vdW is close kin to rev-vdW-DF2, so their agreement shows little, and RPBE has no dispersion, so it binds large fragments too weakly. A star marks what is adsorbed. Each fragment is alone in its cell on a clean face, where a film that grows is crowded and rough. Energies are electronic, with no zero-point energy unless they say so. The slab is Ti54Si36, with its lowest 48 atoms held, in a cell of 1.44 nm² by 25 Å, with a dipole correction. Its k-mesh is 2×2 shifted for structures and 3×3 shifted for energies, which are extrapolated from a Gaussian smearing of 0.2 eV. Each energy had a search for lower electronic states. rev-vdW-DF2's also tested for a magnet, and the other methods have spin only where it found one. Free molecules and solids were relaxed in rev-vdW-DF2 too, in cells and meshes of their own, and each method has one cutoff for them and the slab. Atoms count as bonded within 1.22 times the sum of their covalent radii plus 0.1 Å, and hollows of different stacking aren't told apart. Wavenumbers are with the slab held still, so by the reduced mass the stretch of a bond to one of its atoms is too low, by up to about half where that atom is much the lighter.", "search": "The learned potential PET-MAD relaxed 112 starts, which were made by docking it at random sites. It then tried 96 changes to the lowest. Another learned potential relaxed 144 more starts. DFT relaxed 2 of the proposed structures.", "known_errors": ["Against 9 binding energies of H, O and small molecules on Ru, Rh and Ir, derived from measurements, the mean absolute error was 0.33 eV (29% of the mean size) in rev-vdW-DF2, 0.49 (43%) in r²SCAN+rVV10, 0.33 (29%) in optB88-vdW and 0.29 (25%) in RPBE. In rev-vdW-DF2, all of them were too strong. RPBE's error is mostly that of NH₃ and two alkanes, which it binds too weakly or not at all. In rev-vdW-DF2, 7 differences between them of over 0.2 eV (0.61 on average) were 25% off, and 100% had the right sign. So rev-vdW-DF2 missed our pass mark (0.2 eV and 25%, with differences under 50% off and 85% right in sign). Trends between faces are barely tested. No measured case had a halogen, a precursor or a large ligand, or was on Mo or a compound.", "A random 75 early fragments were searched again, about three times as hard and from another seed. In rev-vdW-DF2 that found a state over 0.1 eV lower (3% of a mean formation energy) in 6 of them, by at most 0.8 eV. The larger ones among them had had about 50 to 65 starts on PET-MAD, where later ones have 112."], "first_starts_that_became_something_else_on_PET-MAD": {"SiN(CH3)2* + Cl*": 57}, "formation_energy_eV": {"reaction": "2 CH4(g) + NH3(g) + SiH4(g) + HCl(g) → SiClN(CH3)2* + 5 H2(g)", "rev-vdW-DF2": -1.87, "r²SCAN+rVV10": -1.68, "optB88-vdW": -1.89, "RPBE": 0.04, "range": "1.93 eV, 141% of their mean size (0.21 eV without RPBE)", "signs": "differ, but only by RPBE's"}, "in_rev-vdW-DF2": {"bonded": "N to 1 Ti; Si to 3 Ti; Cl to 1 Ti", "bonds_to_the_slab_Å": {"N5–Ti(s)": [2.25], "Si10–Ti(s)": [2.44, 2.65, 2.77], "Cl11–Ti(s)": [2.5]}, "own_bonds_Å": {"C1–N5": 1.49, "N5–C6": 1.48, "N5–Si10": 1.85, "Si10–Cl11": 2.26}, "bader_charge_e": -0.9, "bader_charges_e": {"C1": 0.29, "N5": -1.39, "C6": 0.3, "Si10": 0.53, "Cl11": -0.71}, "work_function_eV": {"clean": 4.54, "with_it": 4.31}, "d_band_centre_of_the_bonded_atoms_when_clean_eV": 0.95, "moment_of_the_cell_μB": {"clean": 2.07, "with_it": 1.95}, "largest_move_of_a_slab_atom_Å": 0.17, "wavenumbers_cm-1": "88 103 112 166 170 194 212 224 240 273 288 350 389 437 559 898 1005 1076 1093 1127 1204 1384 1410 1417 1429 1434 1446 2910 2913 2975 2977 3018 3044", "structure_Å": "C1 0.00 0.00 2.91; H2 0.07 0.18 3.99; H3 -0.03 -1.09 2.72; H4 -0.93 0.44 2.53; N5 1.17 0.60 2.21; C6 2.39 0.14 2.93; H7 3.29 0.58 2.49; H8 2.33 0.42 4.00; H9 2.46 -0.95 2.85; Si10 0.93 2.36 1.74; Cl11 2.87 3.26 2.45; Ti(s) 1.28 0.43 -0.03; Ti(s) -0.34 3.23 -0.15; Ti(s) 2.85 3.20 -0.05"}, "doubts": ["Some of these results are doubtful; see the notes after them."], "notes_on_the_results": {"doubts": ["It has no spin in r²SCAN+rVV10, which would make the slab a stronger magnet. Its energy includes rev-vdW-DF2's change with spin less the clean slab's, of -0.01 eV.", "It had the program's warning on its electronic state: unconfirmed state.", "In DFT 1 of its 2 starts didn't stay whole, and the lowest of those became SiN(CH3)2* + Cl*, so this minimum may be a high and short-lived one, whose energy is no guide to how strongly the face binds it."]}, "run_times": ["a search for a fragment's poses with the learned potential PET-MAD (101 atoms): 993 s on 16 vCPUs (AMD EPYC).", "relaxations with a learned potential, and not DFT (101 atoms): 38 s on one shared H100.", "rev-vdW-DF2 relaxation of a slab, 3 runs (90 to 101 atoms): 360 to 1,170 s each on 16 vCPUs (AMD EPYC).", "rev-vdW-DF2 single point on a slab, with a search for lower electronic states, 4 runs (90 to 101 atoms): 38 to 9,352 s each on 16 vCPUs (AMD EPYC, Intel Xeon).", "r²SCAN+rVV10 single point on a slab, with a search for lower electronic states, 2 runs (90 to 101 atoms): 334 to 768 s each on 16 vCPUs (Intel Xeon).", "optB88-vdW single point on a slab, with a search for lower electronic states (90 atoms): 889 s on 16 vCPUs (AMD EPYC).", "RPBE single point on a slab, with a search for lower electronic states (90 atoms): 1,175 s on 16 vCPUs (AMD EPYC).", "rev-vdW-DF2 single point on a slab, with a search for lower electronic states (101 atoms): 2,271 s on 32 vCPUs (AMD EPYC).", "rev-vdW-DF2 force constants of an adsorbate by finite differences in the DFT code, 2 runs (101 atoms): 1,868 to 2,401 s each on 16 vCPUs (AMD EPYC, Intel Xeon).", "optB88-vdW single point on a slab, with a search for lower electronic states (101 atoms): 578 s on 32 vCPUs (AMD EPYC).", "RPBE single point on a slab, with a search for lower electronic states (101 atoms): 456 s on 32 vCPUs (Intel Xeon)."]}